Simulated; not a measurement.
{"formula": "Ca3P4", "space_group": "Fdd2", "property": "spin–orbit splittings at the band edges", "method": {"name": "r²SCAN with spin–orbit coupling", "program": "dft", "known_error": "In our tests on 11 semiconductors with no atom heavier than tellurium, r²SCAN's split-off energies were typically 5% under the measured ones (in Carrier and Wei, arXiv:cond-mat/0403409), while its gaps are usually too narrow, and its spin splittings have had only one test against measurement (Sakano et al., arXiv:1205.3005)."}, "notes": ["The bands, and so the gap, were made self-consistent with spin–orbit coupling, with no atom moved.", "Coordinates of k are in the reciprocal axes of the conventional cell."], "structure": {"cell": {"a": 13.7, "b": 16.463, "c": 5.55}, "sites": [["Ca", "8a", 0, 0, 0], ["Ca", "16b", 0, 0.168, 0.481], ["P", "16b", 0.0833, 0.4991, -0.0003], ["P", "16b", 0.088, 0.3283, 0.4908]], "relaxed_in": "r²SCAN", "starting_structure": "a guess, made by putting other elements into another crystal's structure, and relaxing or resizing it with learned potentials"}, "values": {"r²SCAN_gap_without_the_coupling_eV": 1.09, "r²SCAN_gap_with_the_coupling_eV": 1.09, "valence_top_at": "near k = (0.02, 0.02, 0.48)", "conduction_bottom_at": "near k = (0.83, 0, 0)", "valence_spin_splitting_meV": 0, "conduction_spin_splitting_meV": 0}, "ground_state": {"method": "r²SCAN", "program": "dft", "energy_above_hull_meV_per_atom": 25, "magnetic_order": "none"}, "notes_on_the_results": {"notes": ["Without the coupling, neither edge is a threefold level that lies clear of the other bands, so no split-off energy is given.", "Spins at the valence edge: the band's two branches lie within 1 meV of each other. The edge is a valley away from the k-points at which time reversal makes them meet, so it has no linear coefficient. Of such points the band comes nearest to the edge at the zone-boundary point k = (0.5, 0.5, 0.5), 68 meV lower, near which its branches part by 2αk, with α of 0.10 eV Å along [1 −3 2] and next to nothing across it.", "Spins at the conduction edge: the band's two branches lie within 1 meV of each other. The edge lies 0.076 Å⁻¹ from the zone-boundary point k = (1, 0, 0), where time reversal makes them meet, and 9.7 meV lower than the band there. That is more than the splitting, so the edge has been moved by something else, and no linear coefficient describes it.", "The remaining notes are on the crystal's structure and ground state.", "At its size, the gap in r²SCAN is typically 20 to 40% too narrow, by our tests, and can be under half the real one."]}, "run_times": {"this_property": ["r²SCAN+SOC single point with band energies (14 atoms, 32 k-points, with a search for the band edges over many further k-points): 40 s on 16 vCPUs (AMD EPYC)."]}}